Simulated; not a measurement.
{"formula": "BaCaReN3", "space_group": "P6_3/mmc", "property": "orbital make-up of the electronic states", "method": {"name": "r²SCAN, with Löwdin's projections of the states", "program": "our DFT code", "known_error": "In our tests on 61 crystals, our DFT code and VASP agreed within 0.05 eV on a centre and 1 point on a share nine times in ten, but another choice of orbitals often changes a share by 10 to 60% of itself, and typically moves a centre by 0.1 eV, or by 0.3 for an early metal's d and 0.7 for a metal's p."}, "notes": ["Our DFT code projects the states on free atoms' orbitals, made orthogonal by Löwdin's method, and our own script averages over energy, so counts and shares are approximate.", "A shell's centre is the mean energy of the middle 80% of its filled states, over all its element's atoms, and its marks are the means around their 10% and 90% points. Its count includes its share of the bonds, so a formally empty shell has one too.", "What a shell has below the lowest energy that is counted, as in the 2s bands of N, O and F, is left out, so its count can be short.", "Energies are from the valence-band top, and states are counted down to −12 eV, or −17 for Ba 5p. A shell may have gaps between its marks, so its centre is a mean and needn't be a level. Weight in a distant band can pull a mark far out, and the centre too.", "The shares of the highest filled and the lowest empty state are means over any states that are degenerate with them. Those within 0.3 eV can differ, since a flatter band nearby can outweigh that state.", "The rest of the states lies in shells that aren't named, such as most elements' outer s, or in no orbital, as between the atoms. Most metals' empty p shells aren't projected on, so their neighbours' counts and shares take in part of that weight.", "The empty d shells of Ba and Ca are projected on for the shares, and not for the counts.", "The d shells of Ba and Ca are wide enough to take in part of the neighbours' states, so their weight in the filled states can be too high.", "These states are calculated without spin–orbit coupling, which would split Ba 5p and Re 5d.", "The remaining notes are on the crystal's structure and ground state.", "The gap in r²SCAN is typically 20 to 30% too narrow, by our tests."], "structure": {"cell": {"a": 6.24, "c": 6.808}, "sites": [["Ba", "2c", "1/3", "2/3", 0.25], ["Ca", "2a", 0, 0, 0], ["Re", "2d", "1/3", "2/3", 0.75], ["N", "6h", 0.832, 0.664, 0.25]], "relaxed_in": "r²SCAN", "starting_structure": "a calculated one from the Alexandria database"}, "values": {"filled_shells": {"Ba 5p": {"electrons_per_atom": 6.0, "centre_eV": -12.1, "lower_mark_eV": -12.6, "upper_mark_eV": -11.8}, "Re 5d": {"electrons_per_atom": 4.7, "centre_eV": -3.02, "lower_mark_eV": -4.3, "upper_mark_eV": -0.4}, "N 2p": {"electrons_per_atom": 4.3, "centre_eV": -2.21, "lower_mark_eV": -4.1, "upper_mark_eV": -0.5}}, "shares_within_0.3_eV_of_the_valence_band_top_percent": {"Re 5d": 42, "N 2p": 29, "Ba 5d": 3, "Ca 3d": 1, "the rest": 25}, "shares_within_0.3_eV_of_the_conduction_band_bottom_percent": {"Re 5d": 47, "N 2p": 29, "Ba 5d": 10, "Ca 3d": 8, "the rest": 7}, "shares_of_the_highest_filled_state_percent": {"Re 5d": 52, "N 2p": 13, "Ba 5d": 1, "the rest": 34}, "shares_of_the_lowest_empty_state_percent": {"Re 5d": 56, "N 2p": 27, "Ca 3d": 4, "the rest": 14}}, "ground_state": {"method": "r²SCAN", "program": "our DFT code", "energy_above_hull_meV_per_atom": 0, "magnetic_order": "none"}, "notes_on_the_results": {"notes": ["The highest energy at which Ba 5p holds most of the states is −11.72 eV, and the next band begins 7.05 eV above that."]}, "run_times": {"this_property": ["Our DFT code, r²SCAN single point with density of states, 2 runs (12 atoms, 100 k-points, 800-point k-mesh for the density of states): 11 to 18 s each on 16 vCPUs (Intel Xeon).", "Of these, the runs added for the analysis of the shells (methods run: r²SCAN) used 2.9 vCPU-minutes.", "Of these, the runs added for the analysis of the band edges (methods run: r²SCAN) used 4.8 vCPU-minutes.", "A calculation may also rest on runs that weren't added for it."]}}